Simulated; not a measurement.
{"formula": "Sr2MgPt3Sn4", "space_group": "P-4m2", "property": "electric field gradients and quadrupole couplings", "method": {"name": "r²SCAN", "program": "dft", "known_error": "In our tests on 74 crystals, 83 quadrupole couplings of various elements lay typically 10% from the measured ones, and within 25% four times in five, though small ones can be far off."}, "notes": ["Spin–orbit coupling is left out, which can move the gradients at and beside Pt and Sn. In our tests it moved some heavy elements' by next to nothing, and Bi's in Bi₂Se₃ by over half."], "caution": "Some of these results are doubtful; see the notes after them.", "values": {"sites": null}, "structure": {"cell": {"a": 4.586, "c": 11.31}, "sites": [["Sr", "2g", 0, 0.5, 0.2525], ["Mg", "1a", 0, 0, 0], ["Pt", "1b", 0.5, 0.5, 0], ["Pt", "2g", 0, 0.5, 0.6241], ["Sn", "1c", 0.5, 0.5, 0.5], ["Sn", "1d", 0, 0, 0.5], ["Sn", "2g", 0, 0.5, 0.8597]], "relaxed_in": "r²SCAN", "starting_structure": "a calculated one from the Alexandria database"}, "ground_state": {"method": "r²SCAN", "program": "dft", "energy_above_hull_meV_per_atom": 56, "magnetic_order": "none"}, "notes_on_the_results": {"notes": ["The gradients are for atoms at rest. Vzz is the tensor's principal value of largest size, in 10²¹ V/m², and η its asymmetry. A site's number counts its element's sites in the structure's order. None is given as a value, since a gradient at Pt didn't settle.", "The gradient at Pt1 didn't settle, since its Vzz of about −0.14 changes by 0.45 on a coarser mesh of k-points.", "At Pt2, Vzz = −5.26 along c (towards a neighbouring Sn) and η = 0.48.", "By Löwdin's projections, Pt2's d orbitals hold 9.09 electrons, and dxy + dx²−y² − (dxz + dyz)/2 − dz² is −0.05, with z along the axis of Vzz. These counts move charge from anions to cations, so they compare only between sites with like neighbours, and to about 0.03 electron. A positive imbalance makes Vzz more positive, but uneven p orbitals, which aren't counted, often outweigh it.", "Vzz at other sites: Sr +2.89, Mg −0.47, Sn1 −7.70, Sn2 −8.87, Sn3 −6.65.", "At another element's site that isn't called unsure, a coarser mesh of k-points may change the gradient by up to a quarter, or by 0.04 × 10²¹ V/m² where it is small."]}, "run_times": {"this_property": ["r²SCAN single point with electric field gradients, 2 runs (10 atoms, 800 eV cutoff): 41 s (784 k-points) and 76 s (1,620 k-points) on 16 vCPUs (AMD EPYC).", "r²SCAN single point (10 atoms, 384 k-points): 36 s on 4 vCPUs (AMD EPYC).", "Together these used 34 vCPU-minutes."]}}